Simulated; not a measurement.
{"formula": "Ba3NF3", "space_group": "P2_1/m", "property": "large polarons", "method": {"name": "r²SCAN, by Fröhlich's model and Feynman's solution of it, from the band masses, the Born charges and the vibrations at Γ", "program": "dft", "known_error": "In our tests on six simple semiconductors and halides, the electrons' coupling lay within 20% of the value that follows from measurements in five (listed by Devreese, arXiv:cond-mat/0004497) and was half of it in CuCl (whose measured phonon we took from memory), and holes, edges of d or f bands and compounds of Pb, Bi or Po weren't tested."}, "notes": ["Masses are in electron masses, at the polar phonons' energy from each band edge, and α is the Fröhlich coupling. The model leaves out short-range forces, which can trap a carrier whatever its α.", "Here k is in the reciprocal vectors of the cell that is given.", "The remaining notes are on the crystal's structure and ground state.", "The gap in r²SCAN is typically 20 to 30% too narrow, by our tests."], "structure": {"cell": {"a": 7.602, "b": 4.052, "c": 10.602, "beta": 102.14}, "sites": [["Ba", "2e", 0.0831, 0.25, 0.3677], ["Ba", "2e", 0.2247, 0.25, 0.9244], ["Ba", "2e", 0.5933, 0.25, 0.3453], ["N", "2e", 0.1675, 0.25, 0.657], ["F", "2e", 0.0103, 0.25, 0.108], ["F", "2e", 0.5544, 0.25, 0.0977], ["F", "2e", 0.6478, 0.25, 0.6053]], "relaxed_in": "r²SCAN", "starting_structure": "a calculated one from the Alexandria database"}, "values": {"electron_frohlich_coupling": 4.52, "electron_polaron_binding_meV": 190, "electron_polaron_mass_m_e": null, "hole_frohlich_coupling": 10.4, "hole_polaron_binding_meV": null, "hole_polaron_mass_m_e": null, "mean_longitudinal_polar_phonon_meV": 40}, "ground_state": {"method": "r²SCAN", "program": "dft", "energy_above_hull_meV_per_atom": 41, "magnetic_order": "none"}, "notes_on_the_results": {"notes": ["ε∞ is 3.61 and ε₀ is 27.6, and 1/ε∞ − 1/ε₀, as a mean over directions, is 0.239. The longitudinal polar modes that screen most lie between 30 and 51 meV.", "Electrons, at the zone-boundary point k = (0, 0, 0.5): the conductivity mass is 0.70, and α uses ⟨√m⟩² = 0.98. Summed over the polar modes, α is 4.52, and with a mean phonon of 39 meV the length √(ħ/2mω) is 9.9 Å. The polaron is bound by 190 meV, and its mass is 3.8. With the band's anisotropy, the coupling adds to the polaron's mass, to first order, as α = 6.11 would in a round band. By direction and band, the masses run from about 0.42 to 15 or more, so one mass stands for them only roughly. The polaron's mass counts as no value, since at so strong a coupling it rises steeply with any error in α, and the carrier may trap itself.", "Holes, at the zone-boundary point k = (0, 0.5, 0.5): the conductivity mass is 4.0, and α uses ⟨√m⟩² = 5.2, over 2 bands. Summed over the polar modes, α is 10.42, and with a mean phonon of 39 meV the length √(ħ/2mω) is 4.3 Å. The polaron is bound by 564 meV, and its mass is 1200. With the band's anisotropy, the coupling adds to the polaron's mass, to first order, as α = 14.84 would in a round band. The bands' mixing, which is left out, would make the polaron heavier. By direction and band, the masses run from about 1.1 to 100 or more, so one mass stands for them only roughly. The polaron's binding and mass count as no value, since so strongly coupled a carrier may well trap itself and hop, which a large polaron's model doesn't describe.", "Each band within 0.12 eV of an edge is calculated out to 0.4 Å⁻¹ from it, and interpolated smoothly between the calculated directions. The conductivity mass is from the carriers' mean squared speed in those bands, by Boltzmann's weights. Their kT is set to two fifths of the phonons' energy, so that a parabolic band's current would be carried at that energy.", "For the coupling and the range of masses, a band is taken as a parabola in each direction, which understates α and the polaron's mass where it flattens further out. Where it doesn't reach the phonons' energy, the parabola is fitted where it comes nearest to that, and is rough. In the coupling, a split-off band counts by its Boltzmann factor at 300 K, or is left out if it's over 0.04 eV away and flat in some direction. A polaron's mass is the conductivity mass times the factor that Feynman's whole solution gives for the ellipsoid that best fits its band."]}, "run_times": {"this_property": ["r²SCAN DFPT Γ-point phonons, permittivity and Born charges with their ground state (14 atoms, 48 k-points, further k-points of its own for the field's response): 52 s on 16 vCPUs (AMD EPYC).", "r²SCAN single point with band energies, 2 runs (14 atoms, 30 k-points, bands at 105 k-points): 10 to 11 s each on 16 vCPUs (AMD EPYC).", "Together these used 19 vCPU-minutes."]}}